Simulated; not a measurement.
{"formula": "Ge5As2Te8", "space_group": "P-3m1", "property": "a calculation that gave no result", "of": {"calculation": "a search for hops corrected by DFT", "settings": {"ion": "Te", "by": "vacancy", "directions": 3}}, "method": {"name": "a search for hops corrected by DFT, for the crystal as relaxed in r²SCAN+rVV10", "program": "UPET 0.3.1, and the DFT code"}, "caution": "The crystal's structure or ground state is in some doubt; see the notes after the results.", "structure": {"cell": {"a": 4.149, "c": 27.005}, "sites": [["Ge", "1a", 0, 0, 0], ["Ge", "2d", "1/3", "2/3", 0.1286], ["Ge", "2d", "1/3", "2/3", 0.7424], ["As", "2c", 0, 0, 0.3884], ["Te", "2c", 0, 0, 0.1922], ["Te", "2d", "1/3", "2/3", 0.3201], ["Te", "2d", "1/3", "2/3", 0.5552], ["Te", "2d", "1/3", "2/3", 0.9359]], "relaxed_in": "r²SCAN+rVV10", "starting_structure": "a calculated one from the Materials Project"}, "ground_state": {"method": "r²SCAN+rVV10", "program": "dft", "energy_above_hull_meV_per_atom": 37, "magnetic_order": "none"}, "notes_on_the_results": {"notes": ["No barrier is given for Te by vacancies in all three directions, since DFT moves the saddle's atoms so far from the learned potential's places that it may be another one. The search ran in the learned potential PET-MAD, in a supercell of 60 atoms that repeats every 8.3 Å, with the crystal's lattice held. The vacancy is neutral, since the crystal is a metal. In PET-MAD the perfect supercell is slightly unstable: relaxed from small random shifts, its atoms end up to 0.21 Å from their sites, and its energy falls by 4.8 meV per atom, or 0.29 eV in all. The hops are those of the distorted supercell, with one of each kind standing for the rest. As the potential relaxes it, without DFT, the vacancy is lowest at Te3. It is 0.23 eV higher at Te4, 0.27 eV higher at Te2 and 0.31 eV higher at Te1. Energies are counted from the vacancy's lowest form, and the potential's values, with the same correction for the cell's size, are in brackets. Those values and all of the potential's other figures below come from structures that the potential relaxed and DFT didn't. The vacancy's hops calculated in r²SCAN+rVV10 are one from Te3 to Te2, of 4.13 Å, with its saddle at 1.81 eV (1.68); one from Te2 to Te1, of 4.20 Å, at 1.86 eV (1.85); one from Te4 to Te4, of 4.21 Å, at 2.62 eV (1.80); one from Te4 to Te1, of 4.21 Å, at 2.65 eV (1.98). The potential's own energies, on structures that it relaxed and DFT didn't, give 1.98 eV. Taken as they stand, DFT's give a path in all three directions at 2.65 eV, which includes −0.19 eV for the cell's size, from structures that the potential relaxed and DFT didn't. That figure fails a check, so it may be far off, and doesn't count as a value. The path also needs 1 other kind of hop, with a lower saddle, which only the potential calculated. The potential's own figures are also in doubt, since the top of a hop that may decide the barrier changes from 0.62 to 1.03 eV between supercells of 60 and 240 atoms. Within one search, any second potential only recalculates the energies, with no atom moved, and its figures aren't given here.", "The remaining notes are on the crystal's structure and ground state.", "Learned potentials relaxed some other structures of this formula and put them higher, and DFT didn't calculate them, so one may still be lower.", "The ground state's bands, in r²SCAN+rVV10, touch or overlap only slightly, and that functional can close a real gap."]}, "run_times": {"this_calculation": ["The learned potential PET-MAD, relaxations and nudged elastic bands for a vacancy's hops, then single points of the smaller cell in PET-OMat (59 atoms, at least 9 paths, minima and saddles relaxed again with 239 atoms): 7.4 min on 16 vCPUs (AMD EPYC).", "The learned potential PET-MAD, finite-difference Hessian to precondition DFT's steps, 5 runs (59 atoms): 39 to 60 s each on 4 vCPUs (AMD EPYC), summing to 4.3 min.", "r²SCAN+rVV10 single point, 24 runs (59 atoms, 50 k-points): 2.3 to 3.6 min each on 16 vCPUs (AMD EPYC), summing to 66 min.", "Together these used 20 vCPU-hours."]}}